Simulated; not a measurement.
{"formula": "Pr2Co15Ga2", "space_group": "R-3m", "property": "electric field gradients and quadrupole couplings", "method": {"name": "r²SCAN", "program": "our DFT code", "known_error": "In our tests on 74 crystals, none a known magnet or with a U, 83 quadrupole couplings lay typically 10% from the measured ones, but small ones can be far off, and in four salts with nearly degenerate d orbitals Fe's Mössbauer splittings were mostly 1.6 to 3 times too large."}, "notes": ["The gradients are for atoms at rest. Vzz is the tensor's principal value of largest size. A coupling is the size of eQVzz/h, for the isotope's tabulated quadrupole moment Q (Stone, IAEA, INDC(NDS)-0833, 2021). A site's number counts its element's sites in the structure's order.", "The gradients are those of the magnetic state, whose order, uneven filling of the orbitals or slight distortion can give a site a gradient or an asymmetry that the structure's symmetry forbids. Where it makes a site's atoms differ, the largest is given. An NQR line leaves out the hyperfine field of that order, which would split it.", "In our tests on five metals of lanthanides with 4f in the core, each relaxed in both codes, our DFT code's and VASP's gradients at atoms other than the lanthanide and Pt differed by up to a quarter, and small ones and their asymmetries by more.", "Any hyperfine field from the 4f moments of Pr is left out.", "The remaining notes are on the crystal's structure and ground state.", "Pr is calculated as trivalent, with its 4f electrons held in the core, so their moment and levels are left out. Its PAW file is pslibrary's, regenerated with an added f projector that was set by agreement with VASP.", "r²SCAN puts the magnetic metals Cr, Fe and Co too low in energy beside many of their compounds, so one that has been made can seem unstable, most of all where that element is among its competing phases.", "r²SCAN can give a metal moments that are too large, or that the real one lacks, and can choose the wrong order."], "caution": "Some of these results are doubtful; see the notes after them.", "values": {"sites": {"Pr": {"Vzz_1e21_V_per_m2": null}, "Co1": {"Vzz_1e21_V_per_m2": 4.84, "asymmetry": 0.62, "isotope": "59Co", "quadrupole_coupling_size_MHz": 49.1, "highest_NQR_line_MHz": 10.1}, "Co2": {"Vzz_1e21_V_per_m2": -3.78, "asymmetry": 0.04, "isotope": "59Co", "quadrupole_coupling_size_MHz": 38.4, "highest_NQR_line_MHz": 8.23}, "Co3": {"Vzz_1e21_V_per_m2": 3.86, "asymmetry": 0.37, "isotope": "59Co", "quadrupole_coupling_size_MHz": 39.2, "highest_NQR_line_MHz": 8.28}, "Ga": {"Vzz_1e21_V_per_m2": 1.63, "asymmetry": 0.0, "Vzz_axis": "along c (towards a neighbouring Ga)", "isotope": "69Ga", "quadrupole_coupling_size_MHz": 6.75, "highest_NQR_line_MHz": 3.37}}}, "structure": {"cell": {"a": 8.429, "c": 12.337}, "sites": [["Pr", "6c", 0, 0, 0.3516], ["Co", "9d", 0.5, 0, 0.5], ["Co", "18f", 0.2824, 0, 0], ["Co", "18h", 0.1666, 0.8334, 0.1819], ["Ga", "6c", 0, 0, 0.1042]], "relaxed_in": "r²SCAN", "starting_structure": "a calculated one from the Materials Project"}, "ground_state": {"method": "r²SCAN", "program": "our DFT code", "energy_above_hull_meV_per_atom": 119, "magnetic_order_without_4f_moments": "ferromagnetic"}, "notes_on_the_results": {"notes": ["In 10²¹ V/m², Vzz comes out as +5.31 (asymmetry 0.00) at Pr. That isn't given as a value, since the 4f electrons are frozen as a round shell, which leaves out their own gradient.", "At Ga, a coarser mesh of k-points changes the gradient by 6%.", "By Löwdin's projections, Ga's p orbital along the axis of Vzz holds 0.86 electrons, and the two across it 0.94 each on average. These counts move charge from anions to cations, so they compare only between sites with like neighbours, and to about 0.03 electron. In our tests an imbalance of under 0.2 electron followed the gradient poorly.", "At Co1, Co2 and Co3, a coarser mesh of k-points may change the gradient by up to a quarter, or by 0.04 × 10²¹ V/m² where it is small."]}, "run_times": {"this_property": ["Our DFT code, r²SCAN single point with electric field gradients, 2 runs (19 atoms, spin-polarised): 79 s (400 k-points) and 2.7 min (864 k-points) on 16 vCPUs (Intel Xeon).", "Our DFT code, r²SCAN single point (19 atoms, 400 k-points, spin-polarised): 2.3 min on 16 vCPUs (Intel Xeon).", "Together these used 1.7 vCPU-hours."]}}